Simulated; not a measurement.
{"formula": "CsRb3Zn2H8", "space_group": "P-3m1", "property": "orbital make-up of the electronic states", "method": {"name": "r²SCAN, with Löwdin's projections of the states", "program": "our DFT code", "known_error": "In our tests on 61 crystals, our DFT code and VASP agreed within 0.05 eV on a centre and 1 point on a share nine times in ten, but another choice of orbitals often changes a share by 10 to 60% of itself, and typically moves a centre by 0.1 eV, or by 0.3 for an early metal's d and 0.7 for a metal's p."}, "notes": ["Our DFT code projects the states on free atoms' orbitals, made orthogonal by Löwdin's method, and our own script averages over energy, so counts and shares are approximate.", "A shell's centre is the mean energy of the middle 80% of its filled states, over all its element's atoms, and its marks are the means around their 10% and 90% points. Its count includes its share of the bonds, so a formally empty shell has one too.", "In our tests against measurement (in arXiv:1505.05245 and arXiv:2007.11150), r²SCAN put the d states of Zn and Cd 1.6 to 3.2 eV too high.", "The shares of the highest filled and the lowest empty state are means over any states that are degenerate with them. Those within 0.3 eV can differ, since a flatter band nearby can outweigh that state.", "The empty d shell of Cs isn't projected on, so the other atoms' shares take in part of that weight.", "These states are calculated without spin–orbit coupling, which would split Cs 5p and Rb 4p.", "The remaining notes are on the crystal's structure and ground state.", "The gap in r²SCAN is typically 20 to 30% too narrow, by our tests."], "caution": "Some of these results are doubtful; see the notes after them.", "structure": {"cell": {"a": 5.943, "c": 9.827}, "sites": [["Cs", "1a", 0, 0, 0], ["Rb", "1b", 0, 0, 0.5], ["Rb", "2d", "1/3", "2/3", 0.2752], ["Zn", "2d", "1/3", "2/3", 0.7122], ["H", "2d", "1/3", "2/3", 0.5463], ["H", "6i", 0.1819, 0.8181, 0.7645]], "relaxed_in": "r²SCAN", "starting_structure": "a calculated one from the Alexandria database"}, "values": {"filled_shells": {"Cs 5p": {"electrons_per_atom": 6.0, "centre_eV": -7.85, "lower_mark_eV": -7.9, "upper_mark_eV": -7.7}, "Rb 4p": {"electrons_per_atom": 6.0, "centre_eV": -10.23, "lower_mark_eV": -10.4, "upper_mark_eV": -10.1}, "Zn 3d": {"electrons_per_atom": 10.0, "centre_eV": -4.8, "lower_mark_eV": -5.0, "upper_mark_eV": -4.0}, "H 1s": {"electrons_per_atom": 1.6, "centre_eV": -1.21, "lower_mark_eV": -4.6, "upper_mark_eV": -0.2}}, "shares_within_0.3_eV_of_the_valence_band_top_percent": {"H 1s": 84, "Zn 3d": 7, "the rest": 9}, "shares_within_0.3_eV_of_the_conduction_band_bottom_percent": {"H 1s": 13, "the rest": 86}, "shares_of_the_highest_filled_state_percent": {"H 1s": 83, "Zn 3d": 7, "the rest": 9}, "shares_of_the_lowest_empty_state_percent": {"H 1s": 13, "the rest": 87}}, "ground_state": {"method": "r²SCAN", "program": "our DFT code", "energy_above_hull_meV_per_atom": 52, "magnetic_order": "none"}, "notes_on_the_results": {"notes": ["Energies are from the valence-band top, and states are counted down to −12 eV, or −17 for Cs 5p, Rb 4p and Zn 3d. A shell may have gaps between its marks, so its centre is a mean and needn't be a level. Weight in a distant band can pull a mark far out, and the centre too.", "The highest energy at which Cs 5p holds most of the states is −7.70 eV, and the next band begins 2.65 eV above that. The highest energy at which Rb 4p holds most of the states is −10.05 eV, and the next band begins 2.10 eV above that.", "The rest of the states lies in shells that aren't named, such as most elements' outer s, or in no orbital, as between the atoms. At the conduction-band bottom it is so large that the named shells are a poor description. Most metals' empty p shells aren't projected on, so their neighbours' counts and shares take in part of that weight."]}, "run_times": {"this_property": ["Our DFT code, r²SCAN single point with density of states (14 atoms, 75 k-points, 726-point k-mesh for the density of states): 11 s on 16 vCPUs (Intel Xeon)."]}}